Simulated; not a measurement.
{"property": "XPS core-level shifts at a defect", "host": "germanium", "formula": "Ge", "space_group": "Fd-3m", "defect": "In on a site of Ge next to a vacancy of Ge", "symbol": "In_Ge–v_Ge(-3)", "charge": -3, "series": ["Core-level shifts of In in germanium", "Core-level shifts of the host's atoms around a guest on a site of Ge next to a vacancy of Ge in germanium"], "method": "Every value is calculated by DFT, and not measured, in the plane-wave PAW program VASP 6.6.1. The cell has 216 sites, on the measured lattice (at 298 K, doi:10.1107/S0021889875010965), with one mean-value k-point, a cutoff of 410 eV, a finer grid for the density than usual and the PAW files Ge_GW and In_d. The Ge that gets a hole has Ge_d_GW instead, whose d shell is in the valence, both with the hole and without, but not in the relaxation or the table of atoms. The start is the lowest state of this charge in an earlier search of many sites, shapes and spins, in r²SCAN and HSE06. Its relaxation is in the meta-GGA r²SCAN, as a closed shell. That state's bonds, charges and core levels are used to choose at most three atoms, within 5.5 Å of the defect. On that structure, r²SCAN, the screened hybrid HSE06 and the GGA PBEsol give each one's binding energy as the difference of two total energies (ΔSCF), without and with a whole core hole. Its electron leaves the cell, the valence electrons relax, and the atoms and the other core electrons are held. The hole has no spin, and there is no spin–orbit coupling. Such an energy holds a constant of the PAW file, so only its shift is given, from a reference in the same supercell. Our own code aligns each cell with the perfect one by its far atoms' core levels, and takes out the potential of a charged defect's images, as Kumagai and Oba's point charges (Phys. Rev. B 89, 195205) in the crystal's calculated static permittivity. Bader charges are from critic2, with the smooth valence density summed in the whole density's basins, so they can differ from all-electron ones. The warm-ups start from neutral atoms' density, which in a charged cell draws a harmless warning from VASP's mixer (BRMIX).", "definitions": "A positive shift is to a higher binding energy. It's that between two peaks of one sample, with one Fermi level, in the limit of few defects. A defect that moves the Fermi level also moves all the peaks together, which isn't counted. A charged defect's own potential is counted, with no screening by free carriers or by a nearby defect of the other sign. The initial-state part is from the Kohn–Sham core level in the ground state, and the screening part is the rest, which is negative where the electrons screen the hole better than at the reference. The final state is the one that an SCF with a closed shell reached, and there are no satellites, widths or intensities. Few atoms lie beside a dilute defect, so a shift doesn't show that its peak could be seen. A small v is a vacancy.", "lab_check": "This method missed its lab check, whose mark was a mean miss of 25%. On 36 shifts of a host's atom with one or two known bonds changed, r²SCAN's mean miss was 0.63 eV, or 56% of the measured shifts' mean size (59% in HSE06 and 52% in PBEsol). Of the 34 that were measured at 0.3 eV or more, it gave 33 the right sign and 1 almost no shift, but it gave the smaller shift of Si–H in silicon the wrong sign. All are lines of O, C, Si, Ge or As, so no metal's line was checked, and none was measured at a lone defect in a bulk crystal. They are of the same bond at a surface, at an interface or in a film, where its strain, screening and charge differ. Our shift was too large in 13 of the 14 where our defect was charged (mostly O–H), and too small in 15 of the 22 where it was neutral. On 6 shifts between two forms of a guest, mostly in heavily doped or implanted samples, r²SCAN's mean miss was 2.55 eV (89%), with every sign right. Most of that miss is from two shifts in SiO₂ between forms of opposite charge, which it made about 2.5 times too large.", "known_error": "In our tests in r²SCAN, a cell about twice as large moved 35 shifts at 16 charged defects by a mean 0.02 eV (1.5% of their mean size) and at most 0.08, and 12 shifts at 6 neutral ones by a mean 0.04 eV (6%) and at most 0.15, at a deep defect in silicon. A cutoff of 600 eV with harder PAW files for the light elements moved 20 shifts by a mean 0.01 eV (0.7%). Like atoms' core levels in the perfect cells differ by up to 0.04 eV, and mostly by under 0.01, so a shift of under 0.1 eV means little. Searching 61 defects again, with three times the random moves, found a lower state at 7 of their 183 stable charges (4%).", "notes": ["With one k-point, atoms that should be alike beside a deep defect in silicon can differ in their places and shifts, and the most shifted of them is the one given. This host's narrow gap probably gives it the same error."], "lines": [{"line": "In 3d", "atom": "In1", "which": "the defect's own In", "neighbours_in_r²SCAN": "6 Ge at 2.82 to 2.83 Å", "Bader_charge_in_r²SCAN_e": 0.64, "against": "the line of In_Ge(-1) in the same crystal", "shift_eV": {"r²SCAN": -0.06, "HSE06": -0.02}, "no_value": {"PBEsol": "With the core hole, electrons spilt into the conduction band."}, "agreement_between_methods": "The two methods agree that it's within 0.1 eV of zero. They span 0.04 eV.", "parts_in_r²SCAN_eV": {"initial_state": -0.07, "screening": 0.01}, "alignment_and_images_included_in_r²SCAN_eV": -0.33, "reference_sites_in_r²SCAN": [{"neighbours": "4 Ge at 2.55 to 2.56 Å", "Bader_charge_e": 0.38}]}, {"line": "Ge 2p", "atom": "Ge2", "which": "the Ge whose bonds the defect changes most, or one of several such, which is on or near a site of its own, 2.2 Å from the nearest part of the defect", "neighbours_in_r²SCAN": "3 Ge at 2.46 to 2.49 Å and 1 In at 2.83 Å", "Bader_charge_in_r²SCAN_e": -0.08, "against": "the line of Ge in the perfect crystal", "note": "With the hole the lowest empty level lies only 0.11 eV in PBEsol above the highest filled one, at this k-point, and the far atoms feel only part of the charge that they do of a hole in the perfect crystal (69% in HSE06). So some charge may have fallen towards that hole, or another final state may lie close by, and this shift is less sure.", "shift_eV": {"r²SCAN": -1.09, "HSE06": -1.09, "PBEsol": -1.0}, "agreement_between_methods": "The three methods agree on the sign. They span 0.09 eV, or 8% of their mean size.", "parts_in_r²SCAN_eV": {"initial_state": -1.01, "screening": -0.08}, "alignment_and_images_included_in_r²SCAN_eV": -0.44, "reference_sites_in_r²SCAN": [{"neighbours": "4 Ge at 2.45 Å", "Bader_charge_e": 0.0}]}], "structure_in_r²SCAN": {"shape": "One In lies between the sites, with 6 Ge at 2.82 to 2.83 Å. A 4-fold site of Ge is empty, 1.23 Å from the In. A 4-fold site of Ge is empty, 1.22 Å from the In. The two empty sites are 2.45 Å apart.", "largest_force_eV_per_Å": 0.03, "triplet_above_the_closed_shell_at_this_structure_and_k_point_eV": 0.4, "nearest_and_most_shifted_atoms": {"columns": "atom, x, y and z (Å from the defect's middle), Bader charge (e), and initial-state shift (eV; Ge 2p and In 3d) from its own site in the perfect crystal, or for one of the defect's own atoms from its reference. The initial-state shifts of Ge are rough here, with the d shell frozen, which has moved them by up to 0.6 eV, or more than their size", "rows": ["In1 -0.003 -0.001 -0.006 +0.64 -0.07", "Ge2 1.942 1.941 -0.675 -0.08 -0.96", "Ge3 -1.939 -1.941 0.682 -0.09 -0.96", "Ge4 1.943 -0.708 1.924 -0.08 -0.92", "Ge5 -0.708 1.942 1.925 -0.09 -0.92", "Ge6 0.715 -1.944 -1.923 -0.09 -0.92", "Ge7 -1.943 0.716 -1.924 -0.09 -0.92", "Ge8 3.425 0.637 3.426 -0.01 -0.42", "Ge9 0.638 3.424 3.426 -0.01 -0.42", "Ge10 -3.423 -0.637 -3.421 -0.01 -0.41", "Ge11 -0.635 -3.424 -3.421 -0.01 -0.42", "Ge12 3.435 3.434 0.646 +0.00 -0.47", "Ge13 -3.432 -3.433 -0.639 +0.00 -0.47", "Ge14 -0.732 -3.517 2.134 -0.03 -0.72", "Ge15 -3.516 -0.733 2.134 -0.03 -0.72", "Ge16 0.737 3.519 -2.128 -0.03 -0.72", "Ge17 3.535 -2.152 0.742 -0.04 -0.72", "Ge18 -2.151 3.535 0.742 -0.04 -0.72"]}, "references": {"In_Ge(-1)": "One In lies on a 4-fold site of Ge, with 4 Ge at 2.55 to 2.56 Å."}, "primitive_cell_Å": ["0.0000 2.8289 -2.8289", "-2.8285 -2.8288 0.0000", "0.0000 2.8289 2.8289"], "supercell_matrix": [[3, 6, 3], [3, 0, 3], [3, 0, -3]], "nearest_image_Å": 17}, "run_times": ["r²SCAN relaxation in VASP, with core levels and a triplet's single point, 2 runs (215 to 216 atoms): 804 to 946 s each on 16 vCPUs (AMD EPYC).", "r²SCAN relaxation of the perfect cell in VASP, with core levels (216 atoms): 403 s on 16 vCPUs (AMD EPYC).", "r²SCAN single point in VASP, and its Bader charges in critic2, 3 runs (215 to 216 atoms): 897 to 1,464 s each on 16 vCPUs (AMD EPYC).", "r²SCAN single points without a core hole and with each, in VASP, from a semilocal warm-up, 4 runs (215 to 216 atoms): 1,184 to 2,000 s each on 16 vCPUs (AMD EPYC, Intel Xeon).", "HSE06 single point without a core hole, in VASP, from a semilocal warm-up, 5 runs (215 to 216 atoms): 1,335 to 2,239 s each on 16 vCPUs (AMD EPYC, Intel Xeon).", "HSE06 single point with a core hole, in VASP, from a semilocal warm-up, 4 runs (215 to 216 atoms): 1,632 to 2,260 s each on 16 vCPUs (AMD EPYC).", "PBEsol single points without a core hole and with each, in VASP, from a semilocal warm-up, 4 runs (215 to 216 atoms): 379 to 966 s each on 16 vCPUs (AMD EPYC, Intel Xeon).", "PBEsol single point without a core hole, in VASP, from a semilocal warm-up (216 atoms): 180 s on 16 vCPUs (AMD EPYC)."]}